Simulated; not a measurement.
{"formula": "FeCo6Zn", "space_group": "P-6m2", "property": "plasma frequency and Fermi velocity", "method": {"name": "r²SCAN", "program": "The DFT code and BoltzTraP2 26.3.1", "known_error": "In our tests on 28 metals, its plasma frequencies missed the measured ones by 13% in the median and were mostly too high, most of all in the magnets Fe and FeSn, at 1.7 and 2.6 times the measured."}, "notes": ["BoltzTraP2 interpolated the bands from 444 irreducible k-points. The sums over the Fermi surface are at 300 K, without spin–orbit coupling. The plasma frequency is Drude's, unscreened. All electrons are taken to have one mean free path λ, which isn't calculated. Correlations that make electrons heavier are left out.", "These are the figures of the magnetic order that is given, and can change much with that order.", "The remaining notes are on the crystal's structure and ground state.", "r²SCAN puts the magnetic metals Cr, Fe and Co too low in energy beside many of their compounds, so one that has been made can seem unstable, most of all where that element is among its competing phases.", "r²SCAN can give a metal moments that are too large, or that the real one lacks, and can choose the wrong order."], "values": {"plasma_frequency_eV": 5.31, "rms_fermi_velocity_1e5_m_per_s": 3.73, "resistivity_times_mean_free_path_1e-16_ohm_m2": 9.88, "lowest_plasma_frequency_eV": 5.1, "highest_plasma_frequency_eV": 5.7, "resistivity_times_mean_free_path_along_best_axis_1e-16_ohm_m2": 8.47, "resistivity_times_mean_free_path_along_worst_axis_1e-16_ohm_m2": 10.8, "spin_polarisation_of_current_percent": 73}, "structure": {"cell": {"a": 5.005, "c": 4.103}, "sites": [["Fe", "1a", 0, 0, 0], ["Co", "3j", 0.5025, 0.4975, 0], ["Co", "3k", 0.8319, 0.1681, 0.5], ["Zn", "1d", "1/3", "2/3", 0.5]], "relaxed_in": "r²SCAN", "starting_structure": "a calculated one from the Alexandria database"}, "ground_state": {"method": "r²SCAN", "program": "dft", "energy_above_hull_meV_per_atom": 138, "magnetic_order": "ferromagnetic"}, "notes_on_the_results": {"notes": ["The plasma frequency is 5.10 eV in the ab plane and 5.70 along c, with a root mean square of 5.31.", "The resistivity times λ is 10.8 × 10⁻¹⁶ Ω m² in the ab plane and 8.47 along c, with a harmonic mean of 9.88.", "The mean plasma frequency is 4.93 eV for the majority spin and 1.97 eV for the minority spin, which add in squares. In these sums the two spins have 0.14 and 0.72 states per eV and atom, with root-mean-square velocities of 8.64 and 1.51 × 10⁵ m/s. With one relaxation time, the current's spin polarisation is 73%, in favour of the majority spin."]}, "run_times": {"this_property": ["r²SCAN single point with band energies, 5 runs (8 atoms, 1,200 k-points, spin-polarised): from 11 s (bands at 72 k-points) to 45 s (bands at 320 k-points) on 16 vCPUs, summing to 2.1 min.", "BoltzTraP2, band interpolation and Boltzmann transport, 3 runs (8 atoms, 14 bands): from 39 s (444 irreducible k-points) to 64 s (189 irreducible k-points) on 4 vCPUs, summing to 2.4 min.", "Together these used 43 vCPU-minutes."]}}